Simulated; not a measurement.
{"title": "Diffusion of Zn through TiB₂, by Ti vacancies", "series": ["Guests in TiB₂, on the Ti site", "Zn in conducting borides, oxides and phosphides, on a metal's site"], "method": "Plane-wave PAW DFT in our DFT code, in a neutral periodic cell of the ideal crystal, of fixed size, at 0 K, with no zero-point energy or spin–orbit coupling. The learned potential PET-OMat-S 1.0 proposed starting structures, and gives none of the values. r²SCAN relaxed them with quicker settings: a 2×2×2 k-mesh, a smearing of 0.2 eV, coarser grids, larger cores for a host's late metals, and plane waves that fade out around 390 eV. r²SCAN's energies are single points at those structures, on a 6×6×5 mesh (interpolated from a coarser one) with that cutoff at 390 eV and a search for lower electronic and magnetic states, and are extrapolated from a smearing of 0.1 eV to none. PBEsol, RPBE and optB86b-vdW gave single points on the coarse mesh, with spin only where r²SCAN has moments and with those structures stretched to each one's own lattice, and take r²SCAN's correction for the mesh.", "search": "The potential found 7 forms and tried 37 paths between them. r²SCAN then made 10 relaxations, screened the saddles that could matter by single points, and made 5 climbing-image elastic bands, from bent starts. No saddle's vibrations were calculated. The search allows one vacancy, within 5.5 Å of the guest, and at most one host atom on a wrong site, so it leaves out clusters of vacancies. This is diffusion through the perfect lattice, while in a real film grain boundaries are often much faster.", "definitions": "The migration barrier is the highest saddle of the lowest path found on which the guest can travel without end, over the defect's lowest form. The pair has to travel as a whole, so the vacancy must also get round the guest, or leave it and come back. A binding energy is positive where the two attract. The activation energies are the highest saddle over the lone guest on its site, with and without the cost of making the vacancy, and hold at low temperature while few guests are paired. But where a vacancy costs less than the binding energy, most guests on these sites are paired in equilibrium, so the one with equilibrium vacancies counts from the pair, and equals the migration barrier. Clusters aren't allowed for. A guest that prefers another sort of site has to pay that difference too. A removed host atom goes to a reservoir at either of two limits. Each is where the host meets that pure element (hexagonal close-packed Ti; α-rhombohedral B) or, if that comes first, where the other element's vacancies cost nothing. Each method has its own limits, which are named as in r²SCAN. These are outer bounds, which ignore antisites, the host's other compounds and any that the guest would form. A relaxation volume is by how much the defect would swell the crystal at a fixed shape (which the bulk modulus also assumes), and directions are on the conventional cell's three axes.", "known_errors": "Against measurements, the main method's activation energies with equilibrium vacancies, taken at a pure element's chemical potential or midway between the two and not at these records' narrower limits, were 51% off on average (2.25 eV, and at worst 101% too high, for Mo in MoSi₂) for 10 cases in TiC, ZrC, NbC, NiAl, MoSi₂, TiSi₂, CoSi₂ and TiN, and 9 were too high. That misses our mark for the values. The other functionals erred alike. The cell's size and the search's limits explain a part. The rest, which wasn't tested, is probably that real samples are off stoichiometry, and diffuse by clusters of defects or along boundaries. So diffusion in a real film may be many decades faster. The barrier wasn't checked apart from the other terms. In tests, a final mesh 1.6 times as dense moved 9 barriers by 0.01 eV on average (0.4% of their size, and 0.03 eV at most), and 21 vacancies' formation energies by 0.03 eV on average (1.4% of their size, and 0.13 eV at most). Cells of twice the size moved 14 barriers by 0.09 eV on average (3.0% of their size, and 0.39 eV at most), and 12 vacancies' formation energies by 0.07 eV on average (2.3% of their size, and 0.29 eV at most). VASP in our DFT code's place moved 7 barriers by 0.01 eV on average (0.3% of their size, and 0.02 eV at most), and 4 vacancies' formation energies by 0.01 eV on average (0.3% of their size, and 0.02 eV at most). The search can miss a lower path or form. Of 53 routes that a test searched again, twice as hard and with other potentials, 4 ended with a saddle or a resting form over 0.1 eV lower, and 2 with one that much higher, by up to 23% of the barrier. Binding energies are less sure in proportion. The denser mesh moved 7 of them by 0.03 eV on average (9% of their size, and 0.06 eV at most), and the larger cells moved 10 by 0.04 eV (10%, and 0.14 eV at most).", "doubts": ["Some of these results are doubtful; see the notes after them."], "host": {"name": "TiB₂", "structure": "AlB₂ type", "space_group": "P6/mmm (191)", "r²SCAN lattice constants, Å": [3.025, 3.025, 3.222], "r²SCAN bulk modulus, GPa": 263, "supercell": "192 sites, at least 12.1 Å from their images", "formation energy, eV per atom": {"r²SCAN": -1.12, "PBEsol": -1.13, "RPBE": -1.04, "optB86b-vdW": -1.1}, "r²SCAN mean Bader charges, e": {"Ti": 1.54, "B": -0.77}, "r²SCAN chemical potentials, in eV from the pure elements'": {"Ti-rich": {"Ti": 0.0, "B": -1.68}, "B-rich": {"Ti": -3.36, "B": 0.0}}}, "values": {"migration barrier, eV": {"r²SCAN": 5.08, "PBEsol": 5.24, "RPBE": 4.87, "optB86b-vdW": 5.04}, "vacancy's formation energy, eV": {"against pure Ti": {"r²SCAN": 5.19, "PBEsol": 5.6, "RPBE": 4.92, "optB86b-vdW": 5.27}, "Ti-rich": {"r²SCAN": 5.19, "PBEsol": 5.6, "RPBE": 4.92, "optB86b-vdW": 5.27}, "B-rich": {"r²SCAN": 1.82, "PBEsol": 2.21, "RPBE": 1.81, "optB86b-vdW": 1.98}}, "activation energy with equilibrium vacancies, eV": {"Ti-rich": {"r²SCAN": 10.36, "PBEsol": 10.88, "RPBE": 9.84, "optB86b-vdW": 10.36}, "B-rich": {"r²SCAN": 6.99, "PBEsol": 7.49, "RPBE": 6.74, "optB86b-vdW": 7.07}}, "binding energy of the lowest pair, eV": {"r²SCAN": -0.09, "PBEsol": -0.05, "RPBE": -0.06, "optB86b-vdW": -0.05}, "activation energy at a fixed concentration of vacancies, eV": {"r²SCAN": 5.17, "PBEsol": 5.28, "RPBE": 4.93, "optB86b-vdW": 5.09}, "r²SCAN binding energy of a pair 5.24 Å apart, partly with the quicker settings, eV": -0.27, "the path's highest hop that moves the guest": {"in which": "the guest moves 2.47 Å", "its top over the lowest pair, eV": {"r²SCAN": 0.52, "PBEsol": 0.66, "RPBE": 0.55, "optB86b-vdW": 0.58}}, "directions": "That barrier is for travel within the (0 0 1) plane or any equivalent. A vacancy that goes further than 5.5 Å from the guest wasn't tried, and might open more directions at that barrier.", "migration barrier in all three dimensions (an upper bound), eV": {"r²SCAN": 8.77, "PBEsol": 8.84, "RPBE": 8.31, "optB86b-vdW": 8.64}, "agreement": "r²SCAN, PBEsol, RPBE and optB86b-vdW put the migration barrier from 4.87 to 5.24 eV, a spread of 7% of r²SCAN's value."}, "rates": {"about": "Each is log₁₀ of a rate in s⁻¹, as ν exp(−E/kT) with that functional's energy. ν is 7.5 THz, the frequency in a sine-shaped well of the limiting hop's r²SCAN height, length and mass. That leaves out the entropy and the number of equivalent hops, which can add two or more decades, and an error of 0.1 eV is 0.75 decades at 400 °C.", "one pair's passages over the highest saddle": {"100 °C": {"r²SCAN": -55.7, "PBEsol": -57.9, "RPBE": -52.9, "optB86b-vdW": -55.2}, "400 °C": {"r²SCAN": -25.1, "PBEsol": -26.3, "RPBE": -23.6, "optB86b-vdW": -24.9}, "800 °C": {"r²SCAN": -11.0, "PBEsol": -11.7, "RPBE": -10.0, "optB86b-vdW": -10.8}}}, "the lowest form, in r²SCAN": {"form": "The guest is on a site of Ti, 0.12 Å from its centre. Empty site: Ti (3.1 Å from the guest).", "guest's nearest atoms' distances, Å": {"B": [2.33, 2.33, 2.33, 2.33, 2.33, 2.33, 2.46, 2.46, 2.47, 2.47, 2.47, 2.47], "Ti": [3.01, 3.01, 3.01, 3.01, 3.01, 3.01]}, "guest's Bader charge, e": 0.91, "guest's Bader volume, Å³": 9.0, "guest's moment, μB": 0.0, "relaxation volume, Å³": -0.5, "atoms around the guest (x y z from it, Å)": "B 0.00 1.74 1.54; B -1.51 0.87 1.54; B 1.51 0.87 1.54; B 1.51 -0.87 1.54; B -1.51 -0.87 1.54; B 0.00 -1.75 1.54; B 0.00 1.74 -1.74; B 1.51 0.87 -1.74; B -1.51 0.87 -1.74; B -1.51 -0.87 -1.74; B 1.51 -0.87 -1.74; B 0.00 -1.75 -1.74; Ti -1.51 2.60 -0.12; Ti 3.01 0.00 -0.12; Ti 1.50 2.61 -0.12; Ti -3.01 0.00 -0.12; Ti 1.50 -2.61 -0.12; Ti -1.51 -2.61 -0.12; Ti 0.00 0.00 -3.37"}, "the highest saddle, in r²SCAN": {"on a hop in which": "an atom of Ti moves 3.0 Å", "that atom's nearest atoms' distances, Å": {"B": [2.03, 2.03, 2.21, 2.21, 2.54, 2.54, 2.54, 2.54], "Zn": [2.56]}, "guest's nearest atoms' distances, Å": {"B": [2.19, 2.19, 2.3, 2.3, 2.3, 2.3, 2.55, 2.55, 2.55, 2.55], "Ti": [2.56, 2.71, 2.72]}, "guest's Bader charge, e": 0.65, "guest's Bader volume, Å³": 9.5, "guest's moment, μB": 0.0, "relaxation volume, Å³": 5.5, "atoms around the guest (x y z from it, Å)": "B -1.21 0.70 -1.69; B -1.21 0.70 1.69; B -1.17 -1.06 1.66; B -1.17 -1.06 -1.66; B 0.33 1.55 -1.66; B 0.33 1.55 1.66; B 0.38 -1.91 1.64; B 0.38 -1.91 -1.64; B 1.85 0.62 1.64; B 1.85 0.62 -1.64; Ti 2.22 -1.28 0.00; Ti -2.71 -0.19 0.00; Ti -1.19 2.44 0.00; B 1.85 -1.07 -1.98; B 1.85 -1.07 1.98; Ti -1.11 -2.76 0.00; Ti 1.83 2.34 0.00; Ti 0.31 -0.18 -3.31; Ti 0.31 -0.18 3.31"}, "path": {"about": "Energies here are r²SCAN's with the quicker settings, over form A, which is the lowest with the final ones. These hops can be repeated without end, and each round advances the guest by 1.51 Å along [0 1 0] on average.", "forms": {"A": {"energy, eV": 0.0, "form": "The guest is on a site of Ti, 0.12 Å from its centre. Empty site: Ti (3.1 Å from the guest)."}, "B": {"energy, eV": 0.05, "form": "The guest is on a site of Ti, 0.28 Å from its centre. Empty site: Ti (2.7 Å from the guest)."}}, "hops": [{"from": "B", "to": "B", "in which": "an atom of Ti moves 3.0 Å", "top, eV": 5.07}, {"from": "B", "to": "B", "in which": "the guest moves 2.47 Å", "top, eV": 0.51}]}, "notes_on_the_results": {"doubts": ["In r²SCAN the guest and a vacancy on the Ti sites still repel by 0.27 eV when 5.24 Å apart. If that comes from the cell's size, that site's solution, binding and activation energies are off by up to as much.", "A host atom's hop limits the path, and atoms can take wrong sites well under its top. Cycles with two host atoms on wrong sites weren't tried, so the barrier is an upper bound."]}, "run_times": ["r²SCAN relaxation of the perfect supercell, in our DFT code (192 atoms): 76 s on 16 vCPUs (AMD EPYC).", "r²SCAN single points at the full cutoff, on the fine mesh with a search for lower electronic states, and on the coarse mesh, in our DFT code, 2 runs (191 to 192 atoms): 804 to 831 s each on 16 vCPUs (AMD EPYC, Intel Xeon).", "single points in PBEsol, RPBE, optB86b-vdW, in our DFT code, 2 runs (191 to 192 atoms): 163 to 170 s each on 8 vCPUs (AMD EPYC).", "relaxations of a reference crystal or molecule in each functional, in our DFT code, 8 runs (2 to 36 atoms): 5 to 49 s each on 8 vCPUs (AMD EPYC).", "a search for forms and paths with the learned potential PET-OMat-S 1.0, which only proposes structures (191 atoms): 857 s on 8 vCPUs (AMD EPYC).", "a stretch of the search for the lowest path, which is many r²SCAN relaxations and elastic bands, in our DFT code (191 atoms): 116 s on one H100.", "r²SCAN single points at the full cutoff, on the fine mesh with a search for lower electronic states, and on the coarse mesh, in our DFT code, 6 runs (191 to 192 atoms): 29 to 42 s each on one H100.", "single points in PBEsol, RPBE, optB86b-vdW, in our DFT code, 2 runs (191 to 192 atoms): 11 to 28 s each on one H100.", "a search for single sites' forms with the learned potential PET-OMat-S 1.0, which only proposes structures, 2 runs (191 to 192 atoms): 71 to 612 s each on 4 vCPUs (AMD EPYC, Intel Xeon).", "r²SCAN relaxations of one site, in our DFT code, 2 runs (191 to 192 atoms): 74 to 111 s each on 8 vCPUs (AMD EPYC, AMD EPYC 9755)."]}